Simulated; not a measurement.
{"material": "amorphous Si₅₄B₄₆ oxynitride with 39% N", "family": "silicate glasses and oxynitrides", "design": {"base": "Si", "second": "B", "second_percent": 46, "third": null, "third_percent": 0, "fourth": null, "fourth_percent": 0, "nitrogen": 39}, "nominal_atomic_percent": {"B": 18.54, "N": 23.28, "O": 36.41, "Si": 21.76}, "method": "The learned potential PET-MAD-S 1.6 cooled 6 melts of about 100 atoms (starting temperature 4100 to 4400 K) at 110 to 120 K/ps, with its pressure corrected to DFT's, to 45% of their starting temperature, and then to 300 K in a few ps. r²SCAN+rVV10 then relaxed each glass's atoms and volume at 0 K. Springs kept the hot anions from pairing. So fast a quench leaves more disorder than a real glass has, and the composition may really crystallise or unmix. VASP then calculated the cells in r²SCAN+rVV10 at one k-point, without spin. A cell counts as relaxed if no force is over 0.15 eV/Å. A learned potential proposes how the ions follow a strain or a field, and directions in which it slides are pinned. That can leave one cell's modulus a fifth too high. The moduli are Voigt's averages, an upper bound. Neighbours are counted within 1.32 times the cation's usual distance to its three nearest anions, and their means are over the cations. The mean bond length averages each kind of bond's median. The formation energy is from the elements' crystals and molecules, whose runs had their own cutoff and k-meshes, with no correction. The electrons' responses are plain r²SCAN's. The spectrum is of independent electrons on a finer mesh, with the empty bands raised by HSE06's shift. Tauc's line is fitted where α is 30,000 to 200,000 per cm, and no gap is given where it ends well below the cells' lowest transitions. The index is at 633 nm, from ε∞ in a finite field, with that spectrum's dispersion.", "check_against_measurements": {"summary": "Against measurements on dense films and bulk glasses of oxides and oxynitrides, this method's mean error, and its root-mean-square error in a change, were: density 1% low and 5% (45 cases); Young's modulus 18% low and 21% (29 cases); index 1% high and 3% (34 cases); dielectric constant κ 3% low and 37% (76 cases); Tauc gap 13% low and 23% (31 cases, and 1 with no value). Over amorphous materials of all sorts, they were 1% high and 2% for 50 bond lengths, and 1% high and 13% for 53 coordination numbers. No formation energy or thermal conductivity was compared.", "properties": {"density": {"bar": "met", "least_change_taken_as_resolved": "12%"}, "Young's modulus": {"bar": "missed, with an error in a change of 21% (23% among films), against a bar of 11% and 64% for predicting no change", "least_change_taken_as_resolved": "26%"}, "refractive index": {"bar": "missed, with an error in a change of 4.1% among films, against a bar of 3.5% and 19% for predicting no change", "least_change_taken_as_resolved": "7%"}, "dielectric constant κ": {"bar": "missed, with an error in a change of 37% (45% among films), against a bar of 15% and 90% for predicting no change", "least_change_taken_as_resolved": "45%"}, "Tauc gap": {"bar": "missed, with an error in a change of 23%, against a bar of 9% and 39% for predicting no change", "least_change_taken_as_resolved": "26%"}, "mean bond length": {"bar": "missed, with an error in a change of 2.7% among films, against a bar of 2% and 22% for predicting no change", "least_change_taken_as_resolved": "4%"}, "mean coordination number": {"bar": "missed, with an error in a change of 13% (15% among films), against a bar of 10% and 69% for predicting no change", "least_change_taken_as_resolved": "17%"}}}, "caution": "Some of these results are doubtful; see the notes after them.", "density_g_per_cm3": {"mean": 2.308, "standard_error": 0.046, "cells": 6}, "youngs_modulus_gpa": {"mean": 93.132, "standard_error": 6.92, "cells": 6}, "refractive_index": {"mean": 1.656, "standard_error": 0.019, "cells": 4}, "static_dielectric_constant": {"mean": 4.821, "standard_error": 0.164, "cells": 4}, "tauc_gap_ev": {"mean": 5.135, "standard_error": 0.165, "cells": 4}, "mean_coordination": {"mean": 3.51, "standard_error": 0.011, "cells": 6}, "mean_bond_length_angstrom": {"mean": 1.573, "standard_error": 0.002, "cells": 6}, "formation_energy_ev_per_atom": {"mean": -1.994, "standard_error": 0.012, "cells": 6}, "reuss_lower_bound_on_youngs_modulus_gpa": 83.124, "neighbours": {"B": {"N": {"number": 1.685, "median_distance_angstrom": 1.45}, "O": {"number": 1.252, "median_distance_angstrom": 1.37}}, "N": {"B": {"number": 1.345, "median_distance_angstrom": 1.45}, "Si": {"number": 1.576, "median_distance_angstrom": 1.733}}, "O": {"B": {"number": 0.638, "median_distance_angstrom": 1.37}, "Si": {"number": 1.381, "median_distance_angstrom": 1.628}}, "Si": {"N": {"number": 1.685, "median_distance_angstrom": 1.733}, "O": {"number": 2.315, "median_distance_angstrom": 1.628}}}, "spectrum": {"note": "Near and below the gap it includes the defect states that so fast a quench leaves.", "photon_energy_ev": [4.1, 4.6, 5.1, 5.6, 6.1, 6.6, 7.1, 7.6, 8.1], "epsilon_2": [0.0, 0.001, 0.027, 0.084, 0.27, 0.443, 0.832, 1.079, 1.451]}, "notes_on_the_results": {"known_limit": "Over the 6 cells of amorphous Si₅₄B₄₆ oxynitride with 39% N, 8 of the 111 B atoms have only two neighbours. The learned potential's fast quench often leaves such atoms, so boron's coordination here, and the properties that depend on it, needn't be a real glass's.", "remarks": ["HSE06's highest filled and lowest empty levels at Γ, which may be a defect's, lie 4.60, 5.19, 4.95, 5.22 eV apart in the cells. It puts the six levels on each side of the gap 0.95 eV further apart, on average, than r²SCAN does.", "Tauc's line is fitted to the cells' mean r²SCAN spectrum of independent electrons, raised by that much, where α is 30,000 to 200,000 cm⁻¹. α first reaches 10,000 cm⁻¹ at 5.35 eV and 100,000 cm⁻¹ at 6.90 eV.", "The cells' own indices are 1.621, 1.641, 1.708, 1.654, and those cells' mean density is 2.321 g/cm³."]}, "run_times": ["melt and quench on the learned potential PET-MAD-S 1.6 (with VASP's single points, to correct its pressure), 5 runs (99 to 102 atoms): 2,844 to 7,514 s each on 4 vCPUs (AMD EPYC, Intel Xeon).", "r²SCAN+rVV10 relaxation in VASP, 6 runs (97 to 102 atoms): 177 to 401 s each on 16 vCPUs (AMD EPYC, Intel Xeon).", "r²SCAN response to a field in VASP, 4 runs (97 to 102 atoms): 902 to 1,604 s each on 16 vCPUs (AMD EPYC).", "r²SCAN response to a field in VASP (again, by damped steps, as the Born charges had missed their sum rule), 2 runs (99 to 102 atoms): 2,231 to 2,443 s each on 16 vCPUs (AMD EPYC).", "r²SCAN+rVV10 force constants in VASP, 4 runs (97 to 102 atoms): 377 to 909 s each on 16 vCPUs (AMD EPYC, Intel Xeon).", "r²SCAN+rVV10 elastic constants in VASP, 6 runs (97 to 102 atoms): 676 to 924 s each on 16 vCPUs (AMD EPYC, Intel Xeon).", "HSE06 levels in VASP, 4 runs (97 to 102 atoms): 93 to 109 s each on 16 vCPUs (AMD EPYC, Intel Xeon).", "r²SCAN optical spectrum in VASP, 4 runs (97 to 102 atoms): 452 to 1,156 s each on 16 vCPUs (AMD EPYC).", "melt and quench on the learned potential PET-MAD-S 1.6 (97 atoms): 3,846 s on 4 vCPUs (Intel Xeon)."]}